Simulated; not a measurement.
{"film": "amorphous In–Zn oxide (In:Zn = 1:1)", "defect": "one added H", "method": "Plane-wave PAW DFT in VASP 6.6.1, with the potentials In_d, Ga_d_GW, Zn, O and H, at 450 eV, in a periodic amorphous cell of about 72 metal atoms, made self-consistent at the one k-point (¼, ¼, ¼). Each run begins with a rough one in PBEsol, which in a charged cell gives a BRMIX warning, as it starts from neutral atoms. Every run is a single point at a structure that r²SCAN relaxed in our DFT code, in a cell that a learned potential had quenched. A defect's structure is a minimum from a search about one site. It needn't be the lowest there, nor its charge the stable one. The cell has one defect for about 100 O, and a uniform background cancels any charge. Its O are matched to the perfect film's by the least movement, which also names any vacant site, and a distance from the defect is from the nearest of that site and its H. r²SCAN and LAK are meta-GGAs, and HSE06 is a screened hybrid. A quadrupole coupling, as NMR sees it, is C_Q = eQV_zz/h, where V_zz is the largest principal value in size of the electric field gradient at the nucleus, with the atoms at rest and no spin. η is that tensor's asymmetry, from 0 to 1, and near 1 the sign of C_Q means little. Q is 2.85783 for ²H, −25.58 for ¹⁷O, 772 for ¹¹⁵In, 107 for ⁷¹Ga and 122 for ⁶⁷Zn, in mb (Pyykkö, Mol. Phys. 116, 1328, 2018), the last good to 8%. The cores are frozen, so their polarisation is left out. The atoms described are any H, any hydroxyl's O, the nearest metal to any H on metal and, where electrons are trapped, the nearby metal or pair of metals whose spheres gain most s electrons in r²SCAN. Beside an H, those must also match the metals that hold the electrons in our DFT code. If that leaves no O or no metal, the most changed one is added, which is that within 4 Å whose 1s level the defect moves most, up or down. In, Ga and Zn count as bonded to O within 2.65, 2.35 and 2.5 Å, and to H within 2.45, 2.2 and 2.25, and H to O within 1.3.", "film's_making": "The film is modelled by 7 cubic, periodic and stoichiometric cells of 162 atoms, with no surface and no hydrogen of their own. A learned potential cooled each from a melt, at 10 K/ps from 1,900 to 700 K, at no pressure. 5 more of this film's cells were dropped for beginning to crystallise. r²SCAN relaxed the cells to zero pressure, though a cube keeps a shear stress of about 1 GPa, and aged them: it put a vacancy (neutral, and +2) or a proton at each O, or a hydride beside each metal atom, relaxed, undid that and relaxed again, and kept any form that was over 0.04 eV lower with no O–O or metal–metal bond. A wider search can still find lower ones. A sputtered or ALD film isn't made so, and its structure may differ.", "known_errors": "Against PySCF's r²SCAN with all electrons in 11 small molecules, the gradients at In, Ga and Zn were on average 10 to 12% too small with the usual potentials, and 2 to 4% with semicore ones, which free the next s and p shells. With either they were about 4% too small at O, and 3% too large at H. In four cells of amorphous InGaZnO₄, semicore potentials raised In's by 10%, Ga's by 9% and Zn's by 4%. No value here is corrected for that. In five defects' cells with the usual potentials, a cutoff of 600 eV or four k-points moved an element's in r²SCAN by under 1% on average. No larger cell was tried, and no second code has repeated a film.", "lab_check": "Against seven measured couplings of Zn, Ga and O in crystalline oxides and hydroxides, r²SCAN's median miss was 20%, which misses our bar of 15%, LAK's 20% and HSE06's 18%. r²SCAN's were 20 to 26% too small at three Ga, 43% at the one Zn, and up to 17% too large at three O. With semicore potentials, which we tried afterwards, its median miss was 18%. We found none at In or H, or in a film.", "series": "Quadrupole couplings: added H atoms in amorphous In–Zn oxide (In:Zn = 1:1)", "cell": {"name": "cell 5, site 127, from a later search", "atoms_with_no_defect": "In36 Zn36 O90", "side_Å": 12.79, "film's_density_g/cm³": 6.32}, "charge": "−1", "hydrogen_is": "H on metal", "atoms_within_4_Å_of_the_defect_or_described_below,_by_their_numbers_in_this_cell,_xyz_in_Å": "H 162: 0.00 0.00 0.00; Zn 46: 1.18 0.84 -0.95; In 2: -1.92 0.02 0.08; O 100: 2.72 -0.27 -0.48; O 125: -1.86 1.89 -0.87; Zn 55: 2.47 0.01 1.46; O 89: -1.87 -1.92 -1.05; O 153: 1.18 2.66 -0.35; O 145: -2.17 -1.38 1.73; O 138: 0.77 0.95 -2.88; O 110: 1.44 -1.55 2.31; Zn 57: -0.30 -3.08 -1.20; Zn 51: 1.16 2.78 1.64; O 127: 1.85 1.38 2.62; O 120: 0.93 -2.26 -2.54; O 126: -2.69 1.37 1.84; In 27: -1.12 1.93 -2.78; In 30: -0.60 -1.78 3.14; In 14: 2.63 -2.33 -1.19; O 159: 1.19 -3.60 -0.02; In 26: 0.13 -0.91 -3.82; O 160: -1.85 -0.08 -3.49", "about_this_form": ["This form came from a search for H on metal, which usually isn't the lowest at this charge: in r²SCAN a hydroxyl beside a metal–metal bond is often lower.", "The film doesn't go back once this defect is undone, so its changes include a lasting rearrangement."], "nuclei": [{"nucleus": "²H of atom 162", "is": "an H on metal", "neighbours_(and_how_many_O_each_metal_has)": "Zn at 1.73 Å (3 O), In at 1.92 Å (5 O); nearest O at 2.78 and 2.79 Å", "C_Q_MHz": {"r²SCAN": 0.055, "LAK": 0.057, "HSE06": 0.058}, "η": {"r²SCAN": 0.26, "LAK": 0.26, "HSE06": 0.25}}, {"nucleus": "¹⁷O of atom 100", "is": "the most changed O within 4 Å", "neighbours_(and_how_many_O_each_metal_has)": "Zn at 1.96 Å (3 O), Zn at 1.98 Å (4 O), Zn at 2.17 Å (4 O), In at 2.18 Å (6 O)", "from_the_defect_Å": 2.78, "in_the_perfect_film": "Zn at 1.91 Å (4 O), Zn at 1.92 Å (4 O), In at 2.11 Å (6 O)", "moved_from_there_Å": 0.29, "in_the_perfect_film_in_r²SCAN": {"C_Q_MHz": 4.41, "η": 0.39}, "C_Q_MHz": {"r²SCAN": -2.44, "LAK": -2.29, "HSE06": -2.58}, "η": {"r²SCAN": 0.26, "LAK": 0.23, "HSE06": 0.25}}, {"nucleus": "⁶⁷Zn of atom 46", "is": "the nearest metal to an H on metal", "neighbours": "O at 1.92, 1.96 and 1.97 Å; H at 1.73 Å; nearest metal Zn at 2.86 Å", "from_the_defect_Å": 1.73, "in_the_perfect_film": "O at 1.92, 1.93, 1.99 and 2.10 Å; nearest metal Zn at 2.98 Å", "moved_from_there_Å": 1.02, "in_the_perfect_film_in_r²SCAN": {"C_Q_MHz": 18.5, "η": 0.48}, "C_Q_MHz": {"r²SCAN": 14.1, "LAK": 14.1, "HSE06": 14.1}, "η": {"r²SCAN": 0.82, "LAK": 0.84, "HSE06": 0.86}}], "other_atoms_within_4_Å": {"columns": "the atom (and its neighbours), its distance from the defect in Å, C_Q in MHz in the perfect film in r²SCAN, the same here in r²SCAN, LAK and HSE06, and η here in r²SCAN", "rows": ["In 2 (5 O and 1 H, was 5 O) 1.92 -299 253 251 265 0.38", "O 125 (In3) 2.80 6.01 5.48 5.00 5.81 0.43", "Zn 55 (4 O) 2.87 -23.3 -19.1 -19.4 -20.3 0.37", "O 89 (In2Zn2) 2.88 -2.23 -2.32 -2.27 -2.32 0.52", "O 153 (InZn3) 2.94 -2.66 -2.30 -2.14 -2.44 0.62", "O 145 (In4, was In3) 3.09 3.57 2.52 2.32 2.70 0.86", "O 138 (In3Zn) 3.13 1.46 -1.43 -1.30 -1.55 0.81", "O 110 (In2Zn2) 3.13 -2.49 -2.47 -2.40 -2.62 0.35", "Zn 57 (4 O) 3.32 15.8 -17.6 -18.0 -18.5 0.80", "Zn 51 (4 O) 3.43 -27.6 -26.8 -26.9 -28.2 0.47", "O 127 (InZn2) 3.49 5.10 5.11 4.74 5.31 0.44", "O 120 (In2Zn2) 3.52 -3.29 -3.48 -3.26 -3.76 0.31", "O 126 (In4) 3.53 2.63 2.63 2.34 2.85 0.73", "In 27 (5 O) 3.56 -139 -169 -167 -178 0.58", "In 30 (5 O) 3.66 177 -203 -201 -214 0.80", "In 14 (6 O) 3.71 -82 72 71 78 0.65", "O 159 (In2Zn2, was In2Zn3) 3.80 1.62 1.91 1.83 1.95 0.64", "In 26 (5 O) 3.93 -156 -167 -165 -177 0.65", "O 160 (In2Zn2) 3.95 -1.06 1.25 1.16 1.32 0.76"]}, "run_times": ["r²SCAN ground state, with core levels and field gradients, in VASP, 2 runs (162 to 163 atoms): 547 to 1,143 s each on 16 vCPUs (AMD EPYC).", "LAK ground state, with core levels and field gradients, in VASP (163 atoms): 869 s on 16 vCPUs (AMD EPYC).", "HSE06 ground state, with core levels and field gradients, in VASP (163 atoms): 2,150 s on 16 vCPUs (Intel Xeon)."]}